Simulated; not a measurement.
{"formula": "AgZn2InS4", "space_group": "I-42m", "property": "Bader charges", "method": {"name": "r²SCAN, with Bader's analysis of the density", "program": "our DFT code", "known_error": "In our tests on over 100 crystals, our DFT code's and VASP's mean charges of an element differed by 0.01 e in the median, and by about 0.3 e at most, in perchlorates, where our DFT code's match a calculation with all the electrons."}, "notes": ["A Bader charge is not an oxidation state: in a salt it's usually smaller, and in an alloy it also counts how the atoms share the space.", "Our own script averages the atoms' charges, and gives any maximum of the density on a bond between two like atoms of a non-metal or metalloid to those atoms.", "The remaining notes are on the crystal's structure and ground state.", "r²SCAN puts Cu's and Ag's filled d levels too high, so such a compound's gap is typically 0.6 to 1.1 eV too narrow, and can close."], "structure": {"cell": {"a": 5.587, "c": 11.234}, "sites": [["Ag", "2a", 0, 0, 0], ["Zn", "4d", 0, 0.5, 0.25], ["In", "2b", 0, 0, 0.5], ["S", "8i", 0.2455, 0.2455, 0.3636]], "relaxed_in": "r²SCAN", "starting_structure": "a calculated one, made by putting other elements into a structure from the Materials Project or the Crystallography Open Database and relaxing it with the learned potential PET-OMat"}, "values": {"mean_charges_e": {"Ag": 0.4, "Zn": 0.97, "In": 1.35, "S": -0.93}, "mean_basin_volumes_Å3": {"Ag": 21.9, "Zn": 13.5, "In": 18.6, "S": 27.0}}, "ground_state": {"method": "r²SCAN", "program": "our DFT code", "energy_above_hull_meV_per_atom": 18, "magnetic_order": "none"}, "run_times": {"this_property": ["Our DFT code, r²SCAN single point with Bader charges (8 atoms, 245 k-points): 8 s on 4 vCPUs (AMD EPYC)."]}}